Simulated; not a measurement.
{"formula": "Ni4As3SeS4", "space_group": "R3", "property": "orbital make-up of the electronic states", "method": {"name": "r²SCAN, with Löwdin's projections of the states", "program": "our DFT code", "known_error": "In our tests on 61 crystals, our DFT code and VASP agreed within 0.05 eV on a centre and 1 point on a share nine times in ten, but another choice of orbitals often changes a share by 10 to 60% of itself, and typically moves a centre by 0.1 eV, or by 0.3 for an early metal's d and 0.7 for a metal's p."}, "notes": ["Our DFT code projects the states on free atoms' orbitals, made orthogonal by Löwdin's method, and our own script averages over energy, so counts and shares are approximate.", "A shell's centre is the mean energy of the middle 80% of its filled states, over all its element's atoms, and its marks are the means around their 10% and 90% points. Its count includes its share of the bonds, so a formally empty shell has one too.", "Energies are from the Fermi level, and states are counted down to −12 eV, or −17 for As 4s, As 4p, Se 4p and S 3p. A shell may have gaps between its marks, so its centre is a mean and needn't be a level. Weight in a distant band can pull a mark far out, and the centre too.", "Densities of states are of both spins, and are converged to about 5%, except beside narrow peaks and in dips. Those at the Fermi level are averaged over about 0.1 eV, so beside a steep edge they take in its tail.", "The rest of the states lies in shells that aren't named, such as most elements' outer s, or in no orbital, as between the atoms. Most metals' empty p shells aren't projected on, so their neighbours' counts and shares take in part of that weight.", "These states are calculated without spin–orbit coupling, which would split Se 4p.", "The remaining notes are on the crystal's structure and ground state.", "r²SCAN can give a metal moments that are too large, or that the real one lacks, and can choose the wrong order."], "caution": "The crystal's structure or ground state is in some doubt; see the notes after the results.", "structure": {"cell": {"a": 8.118, "c": 9.862}, "sites": [["Ni", "3a", 0, 0, 0], ["Ni", "9b", 0.0087, 0.509, 0.995], ["As", "9b", 0.0124, 0.2547, 0.8686], ["Se", "3a", 0, 0, 0.6091], ["S", "3a", 0, 0, 0.3806], ["S", "9b", 0.0931, 0.6815, 0.7907]], "relaxed_in": "r²SCAN", "starting_structure": "a calculated one, made by putting other elements into a structure from the Materials Project or the Crystallography Open Database and relaxing it with the learned potential PET-OMat"}, "values": {"filled_shells": {"Ni 3d": {"electrons_per_atom": 8.7, "centre_eV": -2.69, "lower_mark_eV": -4.6, "upper_mark_eV": -1.5}, "As 4s": {"electrons_per_atom": 1.8, "centre_eV": -11.16, "lower_mark_eV": -15.0, "upper_mark_eV": -5.2}, "As 4p": {"electrons_per_atom": 3.3, "centre_eV": -4.12, "lower_mark_eV": -8.8, "upper_mark_eV": -1.4}, "Se 4p": {"electrons_per_atom": 4.2, "centre_eV": -4.84, "lower_mark_eV": -8.3, "upper_mark_eV": -1.6}, "S 3p": {"electrons_per_atom": 4.5, "centre_eV": -4.66, "lower_mark_eV": -7.7, "upper_mark_eV": -1.7}}, "states_at_the_fermi_level_per_eV_per_atom": 0.31, "mean_states_per_eV_per_atom_in_ranges_from_the_fermi_level": {"−1.5 to 0 eV": 0.3, "−0.3 to 0 eV": 0.42, "0 to 0.3 eV": 0.33, "0 to 1.5 eV": 0.49}, "shares_at_the_fermi_level_percent": {"Ni 3d": 51, "S 3p": 20, "As 4p": 16, "As 4s": 4, "Se 4p": 4, "the rest": 5}, "states_at_the_fermi_level_per_eV_per_atom_of_its_element": {"Ni 3d": 0.48, "As 4s": 0.055, "As 4p": 0.2, "Se 4p": 0.15, "S 3p": 0.19}}, "ground_state": {"method": "r²SCAN", "program": "our DFT code", "energy_above_hull_meV_per_atom": 29, "magnetic_order": "ferrimagnetic", "kind_of_order_is_decided_in_this_method": false}, "notes_on_the_results": {"notes": ["Within 1.5 eV of the Fermi level the density of states, per eV and atom and averaged over about 0.1 eV, is highest (0.67) at +1.10 eV. Within 1.5 eV of the Fermi level it is lowest (0.065) at −1.25 eV.", "The remaining notes are on the crystal's structure and ground state.", "The magnetic order is undecided, since most of the net moment is that of Ni spins, alone or in chains or layers, on which the other spins' couplings largely cancel, and no order was obtained that differs only in that these alternate.", "A non-collinear magnetic order, of which none was calculated, is likely to be lower.", "In its magnetic order, a distortion strains the crystal by up to 0.3%, which is averaged out in the structure that is given."]}, "run_times": {"this_property": ["Our DFT code, r²SCAN single point with density of states (12 atoms, 6×6×6 k-mesh, 12×12×12 k-mesh for the density of states, spin-polarised): 6.3 min on 16 vCPUs (AMD EPYC)."]}}